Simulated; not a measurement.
{"formula": "Sc6Ru5Rh", "space_group": "Immm", "property": "plasma frequency and Fermi velocity", "method": {"name": "r²SCAN", "program": "The DFT code and BoltzTraP2 26.3.1", "known_error": "In our tests on 28 metals, its plasma frequencies missed the measured ones by 13% in the median and were mostly too high, most of all in the magnets Fe and FeSn, at 1.7 and 2.6 times the measured."}, "notes": ["BoltzTraP2 interpolated the bands from 9786 irreducible k-points. The sums over the Fermi surface are at 300 K, without spin–orbit coupling. The plasma frequency is Drude's, unscreened. All electrons are taken to have one mean free path λ, which isn't calculated. Correlations that make electrons heavier are left out."], "values": {"plasma_frequency_eV": 6.25, "rms_fermi_velocity_1e5_m_per_s": 6.49, "resistivity_times_mean_free_path_1e-16_ohm_m2": 8.85, "lowest_plasma_frequency_eV": 5.82, "highest_plasma_frequency_eV": 6.92, "resistivity_times_mean_free_path_along_best_axis_1e-16_ohm_m2": 7.41, "resistivity_times_mean_free_path_along_worst_axis_1e-16_ohm_m2": 10.0}, "structure": {"cell": {"a": 4.519, "b": 6.388, "c": 13.554}, "sites": [["Sc", "4g", 0, 0.2465, 0], ["Sc", "8l", 0, 0.2517, 0.3321], ["Ru", "2b", 0, 0.5, 0.5], ["Ru", "4i", 0, 0, 0.1667], ["Ru", "4j", 0.5, 0, 0.3344], ["Rh", "2c", 0.5, 0.5, 0]], "relaxed_in": "r²SCAN", "starting_structure": "a calculated one from the Alexandria database"}, "ground_state": {"method": "r²SCAN", "program": "dft", "energy_above_hull_meV_per_atom": 0, "magnetic_order": "none"}, "notes_on_the_results": {"notes": ["The plasma frequency is 6.92 eV along b, 5.94 along c and 5.82 along a, with a root mean square of 6.25. On their own k-mesh, these sums have 0.58 states per eV and atom at the Fermi level.", "The resistivity times λ is 7.41 × 10⁻¹⁶ Ω m² along b, 9.60 along c and 10.0 along a, with a harmonic mean of 8.85."]}, "run_times": {"this_property": ["r²SCAN single point with band energies, 22 runs (12 atoms, 240 k-points): from 11 s (bands at 77 k-points) to 41 s (bands at 1,102 k-points) on 16 vCPUs (AMD EPYC), summing to 10 min.", "BoltzTraP2, band interpolation and Boltzmann transport, 4 runs (12 atoms): from 9 s (9 bands, 77 irreducible k-points) to 15 s (10 bands, 1,178 irreducible k-points) on 4 vCPUs (AMD EPYC), summing to 45 s.", "BoltzTraP2, band interpolation and Boltzmann transport, 2 runs (12 atoms, 10 bands): 37 s (3,306 irreducible k-points) and 5.8 min (9,786 irreducible k-points) on 32 vCPUs (AMD EPYC).", "Together these used 6.1 vCPU-hours."]}}